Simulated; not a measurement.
{"formula": "K2TiTeO6", "space_group": "R3", "property": "refractive index and optical absorption", "method": {"name": "r²SCAN by independent particles, moved to HSE06's gap, without excitons, local fields, phonons or spin–orbit coupling", "program": "dft", "known_error": "In our tests on 54 crystals with direct gaps over 1.2 eV, it missed the refractive index measured below the gap by 3% on average, while Abbe numbers were about a quarter too high, and absorption near the edge was often only half the measured."}, "notes": ["If p, d or f levels of Te form a band edge, spin–orbit coupling mixes them, which can brighten a weak or forbidden transition, though not one that parity forbids, and can shrink the spread between polarisations.", "The onsets share the error of HSE06's gap. In our tests on 35 oxides of early transition metals to which it gave over 4 eV, HSE06's gap was always wider than the measured one, mostly an edge of absorption, by 1.0 eV on average.", "The remaining notes are on the crystal's structure and ground state.", "The gap in r²SCAN is typically 20 to 30% too narrow, by our tests."], "values": {"refractive_index_at_long_wavelengths": 1.84, "electronic_permittivity": 3.39, "refractive_index_at_589_nm": 1.88, "refractive_index_at_589_nm_by_polarisation": {"across c": 1.91, "along c": 1.81}, "birefringence_at_long_wavelengths": 0.091, "birefringence_at_589_nm": 0.105, "abbe_number": 30, "onset_of_direct_absorption_at_1_per_μm_eV": 4.32, "onset_above_band_gap_eV": 0.19, "onset_of_direct_absorption_at_10_per_μm_eV": 5.06, "direct_absorption_at_589_nm_per_μm": 0, "efficiency_of_an_ideal_solar_cell_0.5_μm_thick_by_direct_absorption_percent": 0.0}, "structure": {"cell": {"a": 5.314, "c": 18.07}, "sites": [["K", "3a", 0, 0, 0], ["K", "3a", 0, 0, 0.2816], ["Ti", "3a", 0, 0, 0.4779], ["Te", "3a", 0, 0, 0.8022], ["O", "9b", -0.0003, 0.407, 0.0771], ["O", "9b", 0.074, 0.7296, 0.5334]], "relaxed_in": "r²SCAN", "starting_structure": "a calculated one, made by putting other elements into a structure from the Materials Project or the Crystallography Open Database and relaxing it with the learned potential PET-OMat"}, "ground_state": {"method": "r²SCAN", "program": "dft", "energy_above_hull_meV_per_atom": 0, "magnetic_order": "none"}, "notes_on_the_results": {"notes": ["Every transition is moved up by 1.20 eV, which makes the least direct gap 4.17 eV, as in HSE06. The band gap in HSE06 is 4.13 eV, and without phonons nothing is absorbed between the two.", "The transition across r²SCAN's least direct gap, at Γ, is weak: its Kane energy 2|p|²/m is 0.05 eV, as a mean over polarisations (0.00 across c and 0.16 along c). The first transition at that point whose mean Kane energy is 1 eV or more lies 1.04 eV higher.", "Some polarisation reaches 1 per μm at 4.32 eV, and at 4.86 eV all of them do, a spread of 0.55 eV. By axis, it is first reached at 4.32 eV across c and 4.86 eV along c. In between, the strongest absorption falls back to 2.0 per μm, at 4.52 eV.", "Up to 11 eV, the mean ε₂, smoothed by 0.1 eV, has peaks of 3.1 at 6.3 eV, 5.3 at 8.1 eV and 4.0 at 9.4 eV."]}, "run_times": {"this_property": ["HSE06 single point with band energies (10 atoms, 81 k-points, bands at 5 k-points): 18 s on 16 vCPUs (AMD EPYC).", "r²SCAN single point with independent-particle optics (10 atoms, 128 k-points, 78 bands, k·p interpolation between the k-points): 39 s on 4 vCPUs (Intel Xeon).", "r²SCAN single point with independent-particle optics (10 atoms, 128 k-points, 1 k-point for the optics, 22 empty bands): 17 s on 4 vCPUs (Intel Xeon).", "Together these used 8.5 vCPU-minutes."]}}